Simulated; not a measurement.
{"formula": "NaLuS2", "space_group": "R-3m", "property": "the gap and the moments in a hybrid functional", "method": {"name": "a hybrid functional, starting from the crystal as relaxed in r²SCAN", "program": "dft", "settings": {"hybrid": "B3LYP"}, "run_in": "B3LYP", "as_run": ["The DFT code calculated the crystal as relaxed in r²SCAN, with no atom moved, in B3LYP, which has 20% exact exchange at every range, with parameters fitted to molecules."], "in_general": "Bands and any moments are made self-consistent in the hybrid from the ground state's magnetic order, with atoms held and without spin–orbit coupling. The less a crystal screens, the more exact exchange it needs. In our tests against 125 nonmagnetic solids' measured gaps, HSE06 was mostly nearer where PBE0 gave under 5 eV, which averaged 0.5 too wide. PBE0 was nearer above. Beyond 6.5 eV both fell short. The DFT code gives the levels and the moments, and our own scripts find the band edges among them."}, "notes": ["The DFT code calculated the crystal as relaxed in r²SCAN, with no atom moved, in B3LYP, which has 20% exact exchange at every range, with parameters fitted to molecules."], "structure": {"cell": {"a": 3.886, "c": 19.825}, "sites": [["Na", "3a", 0, 0, 0], ["Lu", "3b", 0, 0, 0.5], ["S", "6c", 0, 0, 0.2414]], "relaxed_in": "r²SCAN", "starting_structure": "a measured one from the Crystallography Open Database"}, "values": {"band_gap_by_B3LYP_in_eV": 3.71}, "notes_on_the_results": {"notes": ["Band gap (B3LYP): 3.71 eV, indirect, from Γ to the zone-boundary point k = (0, 0.5, 1). The least direct gap is 4.74 eV, at the zone-boundary point k = (0, 0.5, 1). r²SCAN's own gap is 2.68 eV, and its least direct gap is 3.67 eV. Here k is in the reciprocal axes of the conventional cell."]}, "run_times": {"this_calculation": ["B3LYP single point with band energies (4 atoms, 108 k-points, bands at 2 k-points): 7 s on 16 vCPUs (AMD EPYC)."]}}